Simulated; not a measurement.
{"formula": "FeSi", "space_group": "P2_1", "property": "the optical frequencies, with the atoms that move in each", "method": {"name": "lattice dynamics at Γ, starting from the crystal as relaxed in r²SCAN0", "program": "our DFT code", "run_in": "r²SCAN0", "as_run": ["Our DFT code calculated the vibrations at Γ from displacements in r²SCAN0, for the relaxed crystal, in its magnetic order. The force constants come from a coarser k-mesh than usual, on which soft polar vibrations come out too soft."], "in_general": "The harmonic frequencies at the zone centre of the primitive cell are calculated in the ground state's own method and magnetic order, for a metal or an insulator. They leave out the longitudinal shift, anharmonicity and the rest of the zone, so they can't show that a crystal is stable. Against 15 or more crystals' measurements, r²SCAN's and HSE06's highest frequency was typically 2 or 3% off, more if soft. Our DFT code gives the force constants, or VASP the forces on displaced atoms, from which our own scripts take them. The scripts impose the crystal's symmetry and the acoustic sum rule, and find the modes."}, "notes": ["Our DFT code calculated the vibrations at Γ from displacements in r²SCAN0, for the relaxed crystal, in its magnetic order. The force constants come from a coarser k-mesh than usual, on which soft polar vibrations come out too soft."], "structure": {"cell": {"a": 4.399, "b": 4.541, "c": 4.588, "beta": 91.31}, "sites": [["Fe", "2a", 0.1302, 0, 0.382], ["Fe", "2a", 0.3513, 0.6963, 0.8713], ["Si", "2a", 0.1581, 0.1856, 0.9004], ["Si", "2a", 0.3434, 0.5052, 0.3823]], "relaxed_in": "r²SCAN0", "starting_structure": "a calculated one from the Materials Project"}, "values": {"lowest_optical_vibration_at_Γ_in_cm⁻¹": 176, "highest_vibration_at_Γ_without_the_longitudinal_shift_in_cm⁻¹": 437}, "notes_on_the_results": {"notes": ["Optical vibrations at Γ in cm⁻¹, each with the element that has the largest share of its kinetic energy: 176 (67% Fe), 205 (65% Fe), 209 (63% Fe), 220 (67% Fe), 228 (57% Fe), 234 (76% Fe), 240 (64% Fe), 242 (80% Fe), 272 (77% Fe), 292 (55% Si), 297 (63% Si), 302 (55% Fe), 315 (72% Si), 320 (50% Fe), 328 (66% Si), 347 (75% Si), 348 (63% Si), 389 (97% Si), 424 (77% Si), 429 (77% Si), 437 (77% Si).", "Each element's frequency in cm⁻¹, if one of its atoms moved in every primitive cell, all in step, with the other atoms held, as a root mean square over sites and directions: Fe 252 and Si 319. The root mean square of all the frequencies at Γ, with the three acoustic ones as zero, is 287 cm⁻¹."]}, "run_times": {"this_calculation": ["Our DFT code, r²SCAN0 finite-difference Γ-point phonons with their ground state (16 atoms, 24 k-points, spin-polarised): 2.4 h on 16 vCPUs (AMD EPYC)."]}}